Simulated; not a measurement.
{"formula": "C18H20CuN4O6", "space_group": "P-1", "property": "magnetic ordering temperature, exchange couplings and magnons", "method": {"name": "r²SCAN+rVV10 fit to collinear orders' energies, with a classical Monte Carlo", "program": "The DFT code and UppASD 6.0.2", "known_error": "Our tests had too few crystals with such spins to give its error."}, "notes": ["These values belong to the calculated collinear order, which may well not be the real one, and another order would have others.", "The couplings are from the energies of collinear orders, with the relaxed crystal held. 14 runs were made, in cells of up to 98 atoms. The k-meshes have 12 points.", "This fit gave KCuF₃ five times its measured temperature, so with spins on Cu its temperatures may be far too high.", "The model leaves out anisotropy, which can hold a collinear order against a small gain.", "The Curie–Weiss temperature is much rougher than an ordering temperature, and can have the wrong sign where couplings compete.", "A coupling's neighbours are the number of such pairs that an atom of its first site has, on average.", "With the same couplings, quantum spins S would have mean-field and Curie–Weiss temperatures (S + 1)/S times as large as these classical ones.", "The remaining notes are on the crystal's structure and ground state.", "r²SCAN binds monovalent Cu in oxides too weakly against divalent Cu and the metal, by about 0.1 eV for each Cu atom in our test against measurement. So it makes Cu₂O unstable against CuO and Cu, though the real one is stable.", "Without a U, the gap in r²SCAN+rVV10 of a compound with moments on an open d shell can be several times too narrow.", "r²SCAN+rVV10 can choose the wrong magnetic order, or give one to a crystal that really has none."], "caution": "Some of these results are doubtful; see the notes after them.", "values": {"curie_temperature_K": null, "mean_field_temperature_K": null, "curie_weiss_temperature_K": -0.73, "model_keeps_the_order": false, "magnon_bandwidth_meV": null, "mean_spins_with_what_they_induce_μB": {"Cu": 1.0}, "chief_couplings": [{"pair": "Cu–Cu", "distance_Å": 7.64, "neighbours": 2, "J_meV": -0.05}, {"pair": "Cu–Cu", "distance_Å": 8.97, "neighbours": 2, "J_meV": -0.05}]}, "structure": {"cell": {"a": 7.643, "b": 7.73, "c": 8.967, "alpha": 65.48, "beta": 71, "gamma": 79.57}, "sites": [["N", "2i", 0.1972, 0.1677, 0.9547], ["N", "2i", 0.2361, 0.4529, 0.3338], ["H", "2i", 0.0419, 0.2958, 0.4826], ["H", "2i", 0.1702, 0.3445, 0.7147], ["H", "2i", 0.1902, 0.8092, 0.564], ["H", "2i", 0.2182, 0.05, 0.4244], ["H", "2i", 0.2302, 0.6065, 0.0824], ["H", "2i", 0.2428, 0.0104, 0.1894], ["H", "2i", 0.4547, 0.5135, 0.6276], ["H", "2i", 0.4694, 0.8309, 0.8771], ["H", "2i", 0.4795, 0.7986, 0.6373], ["H", "2i", 0.48, 0.1447, 0.5808], ["Cu", "1a", 0, 0, 0], ["C", "2i", 0.1395, 0.9984, 0.6885], ["C", "2i", 0.2469, 0.9415, 0.5402], ["C", "2i", 0.2541, 0.3094, 0.8011], ["C", "2i", 0.2939, 0.1246, 0.0675], ["C", "2i", 0.3033, 0.5667, 0.1792], ["C", "2i", 0.4125, 0.4032, 0.7535], ["C", "2i", 0.4547, 0.9099, 0.5206], ["C", "2i", 0.4532, 0.2136, 0.0298], ["C", "2i", 0.4798, 0.6477, 0.1329], ["O", "2i", 0.0226, 0.1376, 0.6706], ["O", "2i", 0.0694, 0.3895, 0.3606], ["O", "2i", 0.1697, 0.8977, 0.8325]], "relaxed_in": "r²SCAN+rVV10", "starting_structure": "a measured one from the Crystallography Open Database"}, "ground_state": {"method": "r²SCAN+rVV10", "program": "dft", "energy_above_hull_meV_per_atom": 265, "magnetic_order": "ferromagnetic", "kind_of_order_is_decided_in_this_method": false}, "notes_on_the_results": {"notes": ["They are fitted to E = −Σ J e·e over pairs of unit vectors, so a positive J favours parallel spins. There are 4 couplings, out to 9.1 Å, which take in those of longer bonds. Of the couplings, 2 are too small to tell from none, and taken as none. The fit misses the energies by 0.00 meV per spin, where those energies span 0.19 meV per spin. One of the orders lies 0.19 meV per spin below the calculated order.", "All of one atom's couplings add up to: Cu −0.19 meV.", "Cooled in UppASD, the model ends in a spiral or canted state, 0.19 meV per spin below this order. In that state the Cu–Cu pairs at 7.64 Å that are parallel in this order have a mean cosine of −1.00, and the Cu–Cu pairs at 8.97 Å that are parallel in this order have a mean cosine of −1.00.", "In a classical Monte Carlo (UppASD) the cooled state orders at 0.31 K, against 0.73 K in mean field. Since that state isn't the collinear order that was calculated, neither of its temperatures is given as a value. In one direction its order has next to no stiffness, since its layers or chains are hardly coupled or since couplings cancel, and a lone layer or chain of such spins never quite orders. So the Monte Carlo's figure is only an estimate: the temperature at which the order spreads across the finite sample that was simulated, or across one of its layers. Whether and where the real crystal orders would depend on its anisotropy and on quantum fluctuations, which are left out.", "The remaining notes are on the crystal's structure and ground state.", "Its volume ends 7% smaller and its cell's b ends 6% shorter than in the measured structure from which it began. The calculation leaves out thermal and zero-point expansion.", "The magnetic order is undecided, since the lowest states are too close to rank with confidence. The spins lie 7.6 Å or more apart and hardly couple, so they would be paramagnetic at all but the lowest temperatures.", "The gap depends on the order: in r²SCAN+rVV10 and on the same k-points, another state, with opposed spins and no net moment, has a gap that is 0.09 eV wider."]}, "run_times": {"this_property": ["r²SCAN+rVV10 single point, 14 runs (98 atoms, 12 k-points, spin-polarised): 17 to 27 s each on 16 vCPUs (AMD EPYC), summing to 5.2 min.", "UppASD, classical Heisenberg Monte Carlo temperature scan with the model's ground state (1 spin and 2 couplings per cell, supercells of some thousands of spins): 35 s on 16 vCPUs (AMD EPYC).", "Together these used 93 vCPU-minutes."]}}